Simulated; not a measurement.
{"formula": "EuB2O4Cl", "space_group": "P-1", "property": "a calculation that gave no result", "of": {"calculation": "an absorption spectrum", "settings": {"gap": "HSE06", "wavelength": 589, "thickness": 500}}, "method": {"name": "an absorption spectrum, for the crystal as relaxed in r²SCAN", "program": "dft"}, "notes": ["The remaining notes are on the crystal's structure and ground state.", "r²SCAN puts Eu's filled 4f levels too high, which narrows the gap of a compound of divalent Eu or closes it, and its volume can be 5% too small. It also binds trivalent Eu too weakly, by about 0.6 eV for each Eu atom beyond its usual error, in our test against measurement.", "Beside the open 4f shell of trivalent Ce, Eu or Yb, the gap in r²SCAN usually opens at the 4f levels, and was 4 to 8 times too narrow in our tests on five oxides.", "r²SCAN can choose the wrong magnetic order, or give one to a crystal that really has none."], "caution": "The crystal's structure or ground state is in some doubt; see the notes after the results.", "structure": {"cell": {"a": 4.211, "b": 6.448, "c": 8.086, "alpha": 82.48, "beta": 86.64, "gamma": 72.36}, "sites": [["Eu", "2i", 0.1688, 0.0436, 0.2142], ["B", "2i", 0.1862, 0.346, 0.8513], ["B", "2i", 0.4121, 0.4395, 0.1966], ["O", "2i", 0.0752, 0.464, 0.1789], ["O", "2i", 0.1676, 0.1511, 0.9229], ["O", "2i", 0.3916, 0.7651, 0.7904], ["O", "2i", 0.5034, 0.367, 0.8138], ["Cl", "2i", 0.1257, 0.2019, 0.5393]], "relaxed_in": "r²SCAN", "starting_structure": "a guess, made by putting other elements into another crystal's structure, and relaxing or resizing it with learned potentials"}, "ground_state": {"method": "r²SCAN", "program": "dft", "energy_above_hull_meV_per_atom": 33, "magnetic_order": "ferromagnetic"}, "notes_on_the_results": {"notes": ["The electrons settled in another state when the spectrum was calculated.", "The remaining notes are on the crystal's structure and ground state.", "Its Eu has a moment of about 6 μB, which marks it as trivalent, or nearly so. The real trivalent ion has no moment in its ground state, since its orbital moment, which is left out here, cancels its spin. r²SCAN also puts its one empty majority-spin 4f level at or just above the Fermi level, which closes any real gap or makes it far too narrow."]}, "run_times": {"this_calculation": ["r²SCAN single point with independent-particle optics (16 atoms, 504 k-points, 252-point k-mesh for the optics, 131 bands, k·p interpolation between the k-points, spin-polarised): 2.3 min on 16 vCPUs (Intel Xeon)."]}}